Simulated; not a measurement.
{"formula": "Bi3Ga5O12", "space_group": "Ia-3d", "property": "dielectric response", "method": {"name": "r²SCAN perturbation theory, at 0 K", "program": "dft", "known_error": "In our tests of r²SCAN on salts of Pb or Bi, without spin–orbit coupling, the static permittivity was typically 17% from the measured one and up to 68% (12 crystals), and no electronic permittivity under 10 was compared with a measurement."}, "notes": ["The indices and the reflectance, at normal incidence, hold well below the gap and above the vibrations, and the polarisability is by Clausius and Mossotti's relation.", "Tensors have x along a and y in the plane of a and b, and a Born tensor is that of the atom at its site's listed position, with a row for each direction of the field. An element's sites are numbered in the structure's order.", "The listed frequencies are harmonic, at Γ and transverse, with each degenerate set given once. Stability away from Γ wasn't calculated.", "The remaining notes are on the crystal's structure and ground state.", "With spin–orbit coupling a gap in r²SCAN is usually too narrow, so it needn't be nearer the real one than the gap without."], "caution": "The crystal's structure or ground state is in some doubt; see the notes after the results.", "structure": {"cell": {"a": 12.534}, "sites": [["Bi", "24c", 0.125, 0, 0.25], ["Ga", "16a", 0, 0, 0], ["Ga", "24d", 0.375, 0, 0.25], ["O", "96h", 0.0311, 0.0514, 0.6478]], "relaxed_in": "r²SCAN", "starting_structure": "a calculated one from the Alexandria database"}, "values": {"static_permittivity": 53.7, "electronic_permittivity": 4.99, "ionic_permittivity": 48.8, "refractive_index": 2.23, "principal_refractive_indices": [2.233, 2.233, 2.233], "birefringence": 0.0, "reflectance_below_the_gap": 0.145, "electronic_polarisability_Å3_per_formula_unit": 33.5, "static_permittivity_tensor": [[53.7, 0, 0], [0, 53.7, 0], [0, 0, 53.7]], "electronic_permittivity_tensor": [[4.99, 0, 0], [0, 4.99, 0], [0, 0, 4.99]], "born_charges_e": [{"site": "Bi", "mean": 4.84, "tensor": [[4.98, 0, 0], [0, 4.77, -0.41], [0, -0.41, 4.77]]}, {"site": "Ga1", "mean": 3.39, "tensor": [[3.39, 0.25, 0.5], [0.5, 3.39, 0.25], [0.25, 0.5, 3.39]]}, {"site": "Ga2", "mean": 2.98, "tensor": [[3.75, 0, 0], [0, 2.59, 0.24], [0, -0.24, 2.59]]}, {"site": "O", "mean": -2.52, "tensor": [[-2.51, -0.04, 0.11], [-0.02, -2.52, 0.44], [0.18, 0.3, -2.54]]}], "infrared_active_frequencies_cm-1": [44, 62, 89, 117, 177, 205, 214, 218, 274, 301, 327, 332, 398, 413, 568, 592, 650], "permittivity_that_each_adds": [0.04, 31.9, 2.96, 1.44, 0.66, 0.79, 3.4, 1.67, 2.81, 0.02, 0.28, 1.97, 0.01, 0.02, 0.41, 0.35, 0.02], "other_optical_frequencies_cm-1": [46, 49, 54, 64, 72, 78, 84, 99, 116, 121, 122, 130, 146, 147, 148, 151, 156, 168, 180, 191, 199, 205, 207, 209, 215, 219, 227, 229, 234, 242, 257, 260, 261, 267, 271, 278, 283, 293, 302, 304, 312, 322, 322, 322, 324, 325, 330, 332, 369, 371, 381, 416, 421, 432, 435, 438, 451, 457, 467, 468, 470, 487, 507, 550, 564, 574, 576, 602, 611, 621, 632, 658, 673, 691, 696, 696, 698, 706, 713, 718], "highest_polar_longitudinal_frequency_cm-1": 671}, "ground_state": {"method": "r²SCAN", "program": "dft", "energy_above_hull_meV_per_atom": 25, "magnetic_order": "none"}, "notes_on_the_results": {"notes": ["Of the 48.8 that the ions add to the mean permittivity, 31.9 comes from the vibration at 62 cm⁻¹ (kinetic energy 54% Bi, 29% Ga and 17% O). The polar vibrations' mean frequency, weighted by what each adds and taken over inverse squares, is 74 cm⁻¹.", "The lowest optical vibration's kinetic energy is 94% Bi, and the highest one's 100% O.", "The structure's symmetry forbids piezoelectricity.", "The remaining notes are on the crystal's structure and ground state.", "The ground state's band edges weren't searched for again with spin–orbit coupling, so its gap with that may be too wide.", "Without spin–orbit coupling, a wide gap in r²SCAN of an oxide of Bi is typically within about 10% of the measured edge of absorption."]}, "run_times": {"this_property": ["r²SCAN DFPT Γ-point phonons, permittivity and Born charges with their ground state (80 atoms, 3×3×3 k-mesh, further k-points of its own for the field's response): 8.0 min on 16 vCPUs (AMD EPYC)."]}}